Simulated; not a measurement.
{"formula": "BaFeO3", "space_group": "Cmcm", "property": "altermagnetism and spin splitting", "method": {"name": "r²SCAN+U (U = 2.5 eV on Fe)", "program": "dft", "known_error": "Its classing of a given order agreed with a second analysis for all 137 antiferromagnets in our tests, so it is as sure as the calculated order and structure."}, "notes": ["These values belong to the calculated collinear order, which may well not be the real one, and another order would have others.", "The remaining notes are on the crystal's structure and ground state.", "In our tests on oxides, the gap in r²SCAN with a U missed measured ones by 0.5 eV on average, and was about as often too wide as too narrow.", "r²SCAN+U can choose the wrong magnetic order, or give one to a crystal that really has none.", "With a U, an order of the d orbitals can distort a crystal far more than it really does."], "values": {"is_altermagnet": false, "largest_spin_moment_within_a_sphere_μB": 1.84}, "structure": {"cell": {"a": 5.633, "b": 9.917, "c": 4.827}, "sites": [["Ba", "4c", 0, 0.3321, 0.25], ["Fe", "4a", 0, 0, 0], ["O", "4c", 0, 0.8502, 0.25], ["O", "8g", 0.2197, 0.0736, 0.25]], "relaxed_in": "r²SCAN+U (U = 2.5 eV on Fe)", "starting_structure": "a guess, made by putting other elements into another crystal's structure, and relaxing or resizing it with learned potentials"}, "ground_state": {"method": "r²SCAN+U", "program": "dft", "energy_above_hull_meV_per_atom": 88, "magnetic_order": "antiferromagnetic"}, "notes_on_the_results": {"notes": ["In the calculated order, spins are opposed in all of the Fe–Fe pairs at 2.41 Å. The real crystal's pattern can be another.", "It isn't an altermagnet, since a translation takes one spin's atoms to the other's, which makes the two spins' bands the same at every k-point. Of the orders that were searched, the best altermagnet lies 21 meV per Fe higher. That compares the best order of each sort on the structure and k-points of the search's rougher runs, and so leaves out what each gains by relaxing.", "The remaining notes are on the crystal's structure and ground state.", "The crystal's relaxation began in space group P6_3/mmc with 10 atoms in the primitive cell, and didn't keep that symmetry.", "The crystal lies 88 meV per atom above another structure of this formula, in space group R3m.", "Against the structure on which the magnetic orders were first compared, the lowest one's relaxation shifts atoms by up to 0.04 Å."]}}